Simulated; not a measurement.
{"film": "amorphous In–Ga oxide (In:Ga = 1:5)", "defect": "one H in an oxygen vacancy", "method": "Plane-wave PAW DFT in VASP 6.6.1, with the potentials In_d, Ga_d_GW, Zn, O and H, at 450 eV, in a periodic amorphous cell of about 72 metal atoms, made self-consistent at the one k-point (¼, ¼, ¼). Each run begins with a rough one in PBEsol, which in a charged cell gives a BRMIX warning, as it starts from neutral atoms. Every run is a single point at a structure that r²SCAN relaxed in our DFT code, in a cell that a learned potential had quenched. A defect's structure is a minimum from a search about one site. It needn't be the lowest there, nor its charge the stable one. The cell has one defect for about 100 O, and a uniform background cancels any charge. Its O are matched to the perfect film's by the least movement, which also names any vacant site, and a distance from the defect is from the nearest of that site and its H. r²SCAN and LAK are meta-GGAs, and HSE06 is a screened hybrid. A hyperfine coupling, as ESR or ENDOR sees it, is between the cell's one unpaired electron and a nucleus, with the atoms at rest, scalar relativity and no spin–orbit coupling. It has an isotropic (Fermi contact) part and a dipolar one, and its principal values include both. The core's polarisation is included for O, and left out for the metals. The nuclear g-factors are 5.586 for ¹H, −0.758 for ¹⁷O, 1.231 for ¹¹⁵In, 1.344 for ⁶⁹Ga and 0.350 for ⁶⁷Zn, from PySCF's table. An atom's spin is that within its own sphere, so the atoms' spins add up to less than one, and H's small sphere holds only about 37% of a neutral H atom's. The spread is the share of the atoms over which the spin lies, by the participation ratio of their spins' sizes. The pattern's standard deviation is that in field of all the ESR lines together, resolved splittings included, from the couplings of all the cell's In, Ga and H, taken as those isotopes, over all directions, at a g of 2 and in a much greater field. It isn't one line's width, and where one nucleus gives most of it, ESR may see separate lines. In, Ga and Zn count as bonded to O within 2.65, 2.35 and 2.5 Å, and to H within 2.45, 2.2 and 2.25, and H to O within 1.3.", "film's_making": "The film is modelled by 8 cubic, periodic and stoichiometric cells of 180 atoms, with no surface and no hydrogen of their own. A learned potential cooled each from a melt, at 10 K/ps from 1,900 to 700 K, at no pressure. r²SCAN relaxed the cells to zero pressure, though a cube keeps a shear stress of about 1 GPa, and aged them: it put a vacancy (neutral, and +2) or a proton at each O, or a hydride beside each metal atom, relaxed, undid that and relaxed again, and kept any form that was over 0.04 eV lower with no O–O or metal–metal bond. A wider search can still find lower ones. A sputtered or ALD film isn't made so, and its structure may differ.", "known_errors": "Such a form is almost never the stable one, and many sites have none. Of about 2,100, 99% lay over the mean of the two neighbouring charges in HSE06, and a neutral H atom by 1.7 to 3.2 eV. In eight small radicals in r²SCAN, each element's largest principal values were on average within 3% of those of PySCF with all electrons. In another, whose spin lies in a p orbital of O, r²SCAN's isotropic part there was 50% too large, and HSE06's 4%. At a Zn with spin in its d shell, the core's term that is left out can exceed the isotropic coupling. In six defects' cells in r²SCAN, four k-points moved the largest isotropic coupling by at most 3%, though in three the gap closed, so a larger cell, which wasn't tried, might not hold the electron so. LAK's and HSE06's values are at r²SCAN's structure, and would differ at their own. No second code has repeated a film.", "lab_check": "Against the largest principal values at ten nuclei, of interstitial Zn in ZnSe, H in CaF₂, muonium in MgO and the radicals ZnH, GaO and InO, HSE06's median miss was 5%, with eight within 30%, which passes our bars of 15% and three quarters. r²SCAN's was 5%, and LAK's 6%. But the only Ga and In among them, in GaO and InO, were 46 and 68% too small in HSE06, 30 and 44% in r²SCAN, and 10 and 12% in LAK. We found no measured coupling of a vacancy, or in a film.", "series": "Hyperfine couplings: single H atoms in oxygen vacancies in amorphous In–Ga oxide (In:Ga = 1:5)", "cell": {"name": "cell 7, site 80", "atoms_with_no_defect": "In12 Ga60 O108", "side_Å": 12.94, "film's_density_g/cm³": 5.5}, "charge": "0", "hydrogen_is": "H on metal", "metals_about_the_vacant_site_in_the_perfect_film": "Ga3", "atoms_within_4_Å_of_the_defect_or_described_below,_by_their_numbers_in_this_cell,_xyz_in_Å": "the vacant site: 0.26 0.11 0.10; H 179: 0.00 0.00 0.00; Ga 69: -1.47 -0.20 0.54; Ga 17: 1.85 -0.78 1.24; Ga 23: 0.21 2.10 -1.01; O 135: 0.82 0.15 2.46; O 124: 2.50 -1.13 -0.49; O 155: -1.06 1.31 -2.10; O 136: -0.36 2.73 0.63; O 131: -2.31 -1.58 -0.32; O 119: 1.95 1.80 -1.44; O 105: 0.23 -1.10 -2.63; O 78: 2.12 2.16 1.07; O 150: -2.55 1.23 0.97; Ga 24: 1.98 -1.23 -2.24; Ga 45: 0.70 2.47 2.30; O 171: 1.89 -2.53 1.77; Ga 21: -0.39 0.34 -3.64; O 132: 3.64 -0.14 1.62; In 3: -1.02 0.00 3.61; Ga 41: -2.24 3.11 0.63; Ga 61: -2.18 -2.91 -1.64; In 5: -1.44 -2.99 5.09; In 11: -4.08 4.66 2.70", "about_this_form": ["In r²SCAN this form's highest filled level lies over the conduction edge or within 0.3 eV of it, so in a larger cell the band may take its electrons."], "electrons": "one more than O²⁻, OH⁻, H⁻ and H₂ need", "spin's_spread": {"r²SCAN": 0.041, "LAK": 0.041, "HSE06": 0.037}, "atom_with_the_most_spin_in_its_sphere": {"r²SCAN": "In 3", "LAK": "In 3", "HSE06": "In 3"}, "nuclei,_which_are_any_H_and_the_atoms_with_the_most_spin_or_contact_density": [{"nucleus": "¹H of atom 179", "neighbours_(and_how_many_O_each_metal_has)": "Ga at 1.58 Å (2 O); nearest O at 2.60 and 2.69 Å", "spin_in_s,_p_and_d": {"r²SCAN": "0.021 0.000 0.000", "LAK": "0.020 0.000 0.000", "HSE06": "0.019 0.000 0.000"}, "isotropic_coupling_MHz": {"r²SCAN": 85.3, "LAK": 80.8, "HSE06": 75.9}, "principal_values_MHz": {"r²SCAN": [82.8, 83.9, 89.1], "LAK": [78.1, 79.3, 84.8], "HSE06": [73.3, 74.4, 80.0]}}, {"nucleus": "¹¹⁵In of atom 3", "neighbours": "O at 2.06, 2.15, 2.18 and 2.24 Å; nearest metal Ga at 3.04 Å", "from_the_defect_Å": 3.74, "in_the_perfect_film": "O at 2.01, 2.07, 2.08 and 2.14 Å; nearest metal Ga at 2.91 Å", "moved_from_there_Å": 0.44, "spin_in_s,_p_and_d": {"r²SCAN": "0.091 0.052 0.012", "LAK": "0.092 0.056 0.011", "HSE06": "0.105 0.054 0.014"}, "isotropic_coupling_MHz": {"r²SCAN": 2867, "LAK": 2676, "HSE06": 3005}, "principal_values_MHz": {"r²SCAN": [2801, 2812, 2987], "LAK": [2606, 2616, 2806], "HSE06": [2934, 2944, 3137]}}, {"nucleus": "⁶⁹Ga of atom 69", "neighbours": "O at 1.83 and 1.85 Å; H at 1.58 Å; nearest metal In at 3.11 Å", "from_the_defect_Å": 1.58, "in_the_perfect_film": "O at 1.81, 1.85, 1.87 and 1.94 Å; nearest metal Ga at 2.70 Å", "moved_from_there_Å": 0.91, "spin_in_s,_p_and_d": {"r²SCAN": "0.038 0.068 0.011", "LAK": "0.039 0.068 0.011", "HSE06": "0.037 0.071 0.012"}, "isotropic_coupling_MHz": {"r²SCAN": 721, "LAK": 748, "HSE06": 695}, "principal_values_MHz": {"r²SCAN": [671, 672, 819], "LAK": [695, 695, 854], "HSE06": [645, 646, 794]}}, {"nucleus": "¹⁷O of atom 135", "neighbours_(and_how_many_O_each_metal_has)": "Ga at 1.85 Å (4 O), Ga at 2.16 Å (5 O), In at 2.18 Å (4 O), Ga at 2.33 Å (6 O)", "from_the_defect_Å": 2.43, "in_the_perfect_film": "Ga at 1.98 Å (5 O), Ga at 1.99 Å (5 O), In at 2.08 Å (4 O)", "moved_from_there_Å": 0.43, "spin_in_s,_p_and_d": {"r²SCAN": "0.008 0.073 0.000", "LAK": "0.008 0.074 0.000", "HSE06": "0.008 0.072 0.000"}, "isotropic_coupling_MHz": {"r²SCAN": -69, "LAK": -71, "HSE06": -71}, "principal_values_MHz": {"r²SCAN": [-54, -54, -97], "LAK": [-57, -57, -98], "HSE06": [-57, -57, -100]}}, {"nucleus": "¹⁷O of atom 150", "neighbours_(and_how_many_O_each_metal_has)": "Ga at 1.85 Å (2 O), Ga at 1.88 Å (5 O), Ga at 1.93 Å (5 O)", "from_the_defect_Å": 3.0, "in_the_perfect_film": "Ga at 1.87 Å (4 O), Ga at 1.90 Å (5 O), Ga at 1.97 Å (5 O)", "moved_from_there_Å": 0.18, "spin_in_s,_p_and_d": {"r²SCAN": "0.008 0.050 0.000", "LAK": "0.008 0.056 0.000", "HSE06": "0.008 0.048 0.000"}, "isotropic_coupling_MHz": {"r²SCAN": -71.0, "LAK": -75.0, "HSE06": -68.6}, "principal_values_MHz": {"r²SCAN": [-60.3, -60.8, -91.9], "LAK": [-64.1, -64.4, -96.6], "HSE06": [-58.0, -58.6, -89.1]}}, {"nucleus": "¹¹⁵In of atom 5", "neighbours": "O at 2.06, 2.09, 2.16, 2.17, 2.27 and 2.29 Å; nearest metal Ga at 2.92 Å", "from_the_defect_Å": 6.08, "in_the_perfect_film": "O at 2.08, 2.09, 2.13, 2.16, 2.27 and 2.28 Å; nearest metal Ga at 2.91 Å", "moved_from_there_Å": 0.06, "spin_in_s,_p_and_d": {"r²SCAN": "0.002 0.000 0.000", "LAK": "0.002 0.000 0.000", "HSE06": "0.002 0.000 0.000"}, "isotropic_coupling_MHz": {"r²SCAN": 67.1, "LAK": 47.9, "HSE06": 52.8}, "principal_values_MHz": {"r²SCAN": [66.2, 66.6, 68.7], "LAK": [47.0, 47.3, 49.4], "HSE06": [51.9, 52.2, 54.4]}}, {"nucleus": "¹¹⁵In of atom 11", "neighbours": "O at 2.11, 2.16, 2.18, 2.20, 2.33 and 2.40 Å; nearest metal Ga at 3.17 Å", "from_the_defect_Å": 6.76, "in_the_perfect_film": "O at 2.12, 2.15, 2.16, 2.21, 2.33 and 2.40 Å; nearest metal Ga at 3.18 Å", "moved_from_there_Å": 0.04, "spin_in_s,_p_and_d": {"r²SCAN": "0.001 0.000 0.000", "LAK": "0.001 0.000 0.000", "HSE06": "0.001 0.000 0.000"}, "isotropic_coupling_MHz": {"r²SCAN": 35.5, "LAK": 23.9, "HSE06": 20.0}, "principal_values_MHz": {"r²SCAN": [35.2, 35.5, 35.9], "LAK": [23.6, 23.9, 24.2], "HSE06": [19.7, 20.0, 20.2]}}], "ESR_pattern's_standard_deviation_mT": {"whole": {"r²SCAN": 295.9, "LAK": 276.5, "HSE06": 309.8}, "without_the_nucleus_that_adds_most": {"r²SCAN": 30.5, "LAK": 30.8, "HSE06": 28.7}}, "run_times": ["r²SCAN single point with spin, and hyperfine couplings, in VASP (180 atoms): 1,433 s on 16 vCPUs (Intel Xeon).", "LAK single point with spin, and hyperfine couplings, in VASP (180 atoms): 1,577 s on 16 vCPUs (AMD EPYC).", "HSE06 single point with spin, and hyperfine couplings, in VASP (180 atoms): 8,090 s on 32 vCPUs (AMD EPYC)."]}